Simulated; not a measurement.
{"formula": "Y2Pd4Ga5", "space_group": "Fmmm", "property": "optical response and colour of a metal", "method": {"name": "r²SCAN", "program": "dft", "known_error": "In our tests on 21 metals, its reflectance near 633 nm missed the measured one by 4 percentage points in the median, but by 19 to 28 in copper, TiN and AuAl₂, and in an earlier test by 38 in VN."}, "notes": ["The spectrum is that of independent particles, without local fields or spin–orbit coupling. The free electrons' damping isn't calculated, but taken as 0.1 eV. The transitions between bands are smeared by 0.1 eV, and their lifetimes, which would smooth peaks and dips, are left out.", "A reflectance is a flat surface's at normal incidence, and the colour is that of its mirror reflection in daylight. They and ε are means over polarisations. The film is free-standing and has that mean ε, and the sunlight is AM1.5G. The sphere is far smaller than the wavelength, and a value for a range is a mean over photon energy.", "The lowest plasmon is taken as the first energy at which ε₁ rises through zero with an ε₂ under 2, or under 5 if that zero is sharp. The strongest peak of energy loss can lie far higher. Over 8 eV ε₁ often grazes zero, so the plasmon can be many eV wide, and another zero could have counted. Its energy hasn't been tested against measurement."], "structure": {"cell": {"a": 5.342, "b": 9.071, "c": 16.409}, "sites": [["Y", "8i", 0, 0, 0.3749], ["Pd", "16m", 0, 0.1612, 0.1304], ["Ga", "4a", 0, 0, 0], ["Ga", "8e", 0.25, 0.25, 0], ["Ga", "8f", 0.25, 0.25, 0.25]], "relaxed_in": "r²SCAN", "starting_structure": "a calculated one from the Alexandria database"}, "values": {"unscreened_plasma_energy_of_free_electrons_eV": 3.62, "least_unscreened_plasma_energy_over_polarisations_eV": 3.36, "polarisation_of_plasmon_and_onset": "along a", "lowest_plasmon_eV": 13.9, "interband_onset_eV": null, "reflectance_percent": {"450 nm": 47, "550 nm": 54, "633 nm": 58, "650 nm": 59}, "permittivity_at_633_nm": {"ε1": -4.4, "ε2": 18}, "interband_ε2": {"0.5 eV": 68, "0.75 eV": 49, "1 eV": 38, "1.25 eV": 31, "1.5 eV": 26, "2 eV": 17, "3 eV": 11, "5 eV": 7.8}, "plasmonic_quality_−ε1/ε2_at_633_nm": 0.25, "colour_CIELAB": {"L*": 78, "a*": 0, "b*": 7, "C*": 7}, "sunlight_absorbed_by_an_opaque_piece_percent": 41, "daylight_through_a_10_nm_film_percent": 28, "width_of_hyperbolic_range_eV": 0.0, "absorption_of_a_small_sphere_in_water_um2_per_um3": {"400 to 700 nm": 20, "700 to 1350 nm": 5.1}, "mean_interband_ε2_from_800_to_2500_nm": 40}, "ground_state": {"method": "r²SCAN", "program": "dft", "energy_above_hull_meV_per_atom": 34, "magnetic_order": "none"}, "notes_on_the_results": {"notes": ["The free electrons' plasma energy is 3.62 eV (3.8 along a, 3.7 along b and 3.4 along c). The plasmon is given for light polarised along a, where the crystal conducts best. That polarisation's ε₁ first rises through zero at 1.45 eV, but with an ε₂ of 21 that is too damped to count as a plasmon. The lowest zero that is sharp, or has little loss, is the plasmon at 13.90 eV.", "For light polarised along a, the ε₂ of the transitions between bands is already over 1 at 0.3 eV, the lowest energy that is looked at, so no onset is given. A clear window, in which it stays under 1 just above the plasmon, is looked for only where the plasmon lies under 5 eV.", "At 633 nm, depending on the polarisation, it reflects 58% along a, 60% along b and 55% along c, a contrast of 5 points.", "The absorption of a small sphere of it in water has no strong, clear peak between 0.5 and 5 eV, but rises to 63 μm² per μm³ by 5 eV. The sphere's plasmon needs ε₁ near −3.5 and a small ε₂.", "From 2.89 eV to 4.07 eV, ε₁ is negative for one polarisation and positive for another, and that is the widest of several such stretches. But to count as hyperbolic it has to be larger in size than ε₂ in both, and no such range is 0.05 eV wide. Within that stretch it comes nearest at 3.36 eV, where ε is −2.2 + 12i along a, 2.3 + 8.2i along b and −0.86 + 12i along c."]}, "run_times": {"this_property": ["r²SCAN single point with independent-particle optics (11 atoms, 288 k-points, 144-point k-mesh for the optics, 170 bands, k·p interpolation between the k-points): 2.0 min on 4 vCPUs (AMD EPYC)."]}}